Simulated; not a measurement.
{"series": "Loss of Cl from TiClₙ as a radical, in the gas", "what_changes": "the number of ligands, n", "about": "These values are gathered from the members' own records, and the series may have further members that aren't given here. A pair of members is compared in the methods that have both. The methods disagree on it if two put it in opposite orders, each by more than any stated margin, and it's otherwise too close to tell if one is within that margin. Signs are counted likewise. A percentage is null where the mean size is within the margin. Agreement between methods doesn't show that they're right.", "quantities": [{"quantity": "the reaction's enthalpy at 298 K, in kJ/mol", "methods_and_checks": ["Single points, in Gaussian bases, on PBE0-D3(BJ) structures, with shared vibrational and spin–orbit terms. CCSD(T) is in a triple-zeta basis, with MP2's correction to quadruple zeta. A member may never have been made. The check that follows covers only the members that are marked as within it. On 30 measured transition metals' bond enthalpies (nearly all to F, Cl or methyl, and none of them to Zr or Hf), ωB97M-V is off by a mean of 18 kJ/mol (4.8%), and passes the marks that were set beforehand."], "members": [{"member": "TiCl4", "note": "It's within the check. ωB97M-V is 6% from this reaction's measured enthalpy, which is 376 kJ/mol by the data of Hildenbrand, J. Phys. Chem. A 113, 1472 (2009), abstract; McBride, Zehe and Gordon, NASA/TP-2002-211556, Table B1. Either may be at fault.", "ωB97M-V": 351.7, "PBE0-D3(BJ)": 369.1, "r²SCAN-D4": 404.5, "ωB97M(2)": 377.9, "CCSD(T)": 374.2}, {"member": "TiCl3", "note": "It's within the check.", "ωB97M-V": 426.6, "PBE0-D3(BJ)": 433.9, "r²SCAN-D4": 455.6, "ωB97M(2)": 433.6, "CCSD(T)": 437.7}, {"member": "TiCl", "note": "It's within the check. The methods disagree on the spin of Ti: the quintet is lower in r²SCAN-D4. Every value is for the triplet.", "ωB97M-V": 424.0, "PBE0-D3(BJ)": 460.0, "r²SCAN-D4": 492.9, "ωB97M(2)": 416.5, "CCSD(T)": 407.5}], "agreement": {"margin": 4.0, "all methods": {"on_each_member's_sign": {"agree": 3, "disagree": 0}, "on_each_pair's_order": {"agree": 2, "disagree": 1}}, "PBE0-D3(BJ) against ωB97M-V": {"on_each_member's_sign": {"agree": 3, "disagree": 0}, "on_each_pair's_order": {"agree": 2, "disagree": 0, "too_close_to_tell": 1}, "mean_difference": 20.2, "mean_absolute_difference_as_percent_of_the_mean_size": 5.0, "mean_absolute_difference_in_changes_between_members_as_percent_of_their_mean_size": 38.3}, "r²SCAN-D4 against ωB97M-V": {"on_each_member's_sign": {"agree": 3, "disagree": 0}, "on_each_pair's_order": {"agree": 2, "disagree": 0, "too_close_to_tell": 1}, "mean_difference": 50.2, "mean_absolute_difference_as_percent_of_the_mean_size": 12.5, "mean_absolute_difference_in_changes_between_members_as_percent_of_their_mean_size": 53.3}, "ωB97M(2) against ωB97M-V": {"on_each_member's_sign": {"agree": 3, "disagree": 0}, "on_each_pair's_order": {"agree": 2, "disagree": 0, "too_close_to_tell": 1}, "mean_difference": 8.57, "mean_absolute_difference_as_percent_of_the_mean_size": 3.4, "mean_absolute_difference_in_changes_between_members_as_percent_of_their_mean_size": 45.0}, "CCSD(T) against ωB97M-V": {"on_each_member's_sign": {"agree": 3, "disagree": 0}, "on_each_pair's_order": {"agree": 2, "disagree": 0, "too_close_to_tell": 1}, "mean_difference": 5.7, "mean_absolute_difference_as_percent_of_the_mean_size": 4.2, "mean_absolute_difference_in_changes_between_members_as_percent_of_their_mean_size": 52.1}}}, {"quantity": "the length of the bond that breaks, in Å", "methods_and_checks": ["Relaxed in PBE0-D3(BJ), in the DFT code. On 33 measured gas-phase bond lengths, PBE0-D3(BJ) is off by a mean of 0.009 Å (0.5%), and passes the marks that were set beforehand."], "members": [{"member": "TiCl4", "PBE0-D3(BJ)": 2.163}, {"member": "TiCl3", "PBE0-D3(BJ)": 2.19}, {"member": "TiCl", "PBE0-D3(BJ)": 2.249}]}]}